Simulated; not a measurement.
{"formula": "Mn3Fe3Te2O16", "space_group": "P1", "property": "relaxed structure and formation energy", "method": {"name": "r²SCAN+U (U = 1.7 eV on Mn and 2.5 eV on Fe)", "program": "dft", "known_error": "On oxides and halides with a U in our tests, it missed measured formation enthalpies by 0.03 eV per atom and volumes by 1% on average. Its competing phases and elements may have used any of our builds. Put on one zero, their energies agreed within 0.13 meV per atom in nine of ten, but about one magnetic run in fifty ended in another state."}, "notes": ["A learned potential took the relaxation's first steps, and DFT finished it. No distortion of lower symmetry was looked for, except any that an order of spins or orbitals brings, so the crystal may be unstable against one.", "The values with spin–orbit coupling rest on a further run, with no atom moved and the spins started along c. All the others leave it out.", "The hull is built from a list of measured and predicted phases of these elements, in the same method. Most of those were relaxed by a learned potential and then loosely by DFT, which in a few left the potential's cell as it was.", "The energies of the metals with a U, and of O₂, F₂ and Cl₂, each have a shift that is fitted to measured formation enthalpies.", "A label such as Mn1 counts that element's sites, in the structure's order.", "The formation energy is relative to Mn's fitted energy, Fe's fitted energy, trigonal Te and O₂'s fitted energy.", "In our tests on oxides, the gap in r²SCAN with a U missed measured ones by 0.5 eV on average, and was about as often too wide as too narrow.", "r²SCAN+U can choose the wrong magnetic order, or give one to a crystal that really has none."], "caution": "Some of these results are doubtful; see the notes after them.", "values": {"formation_energy_eV_per_atom": -1.513, "energy_above_hull_meV_per_atom": 106, "band_gap_eV": 1.01, "gap_is_direct": false, "least_direct_gap_eV": 1.04, "density_g_per_cm3": 5.07, "volume_Å3_per_atom": 11.52, "magnetic_order": "ferrimagnetic", "kind_of_order_is_decided_in_this_method": false, "net_moment_μB_per_formula_unit": 9.0, "formation_energy_with_spin_orbit_eV_per_atom": -1.507, "band_gap_with_spin_orbit_eV": 1.01, "dimensions_of_bonding": 3, "is_polar": true, "nearest_neighbours_Å": {"Mn–O": 1.84, "Te–O": 1.89, "Fe–O": 1.94}, "neighbours": {"Mn1": "6 O at 1.88 to 2.27 Å [MnO₆ octahedron, uneven bonds, angles 76 to 103°]", "Mn2 and Mn3": "6 O at 1.84 to 2.04 Å [MnO₆ octahedron, uneven bonds, angles 81 to 100°]", "Fe1, Fe2 and Fe3": "6 O at 1.94 to 2.15 Å [FeO₆ octahedron, uneven bonds, angles 76 to 104°]", "Te1 and Te2": "6 O at 1.89 to 1.98 Å [TeO₆ octahedron, angles 79 to 96°]", "O1, O2, O5, O6, O7, O8, O11 and O12": "1 Te at 1.90 to 1.98 Å, 1 Fe at 2.01 to 2.15 Å and 1 Mn at 1.90 to 2.04 Å", "O3 and O14": "2 Mn at 1.86 to 1.89 Å and 1 Fe at 1.95 to 2.00 Å", "O4": "1 Te at 1.92 Å and 2 Mn at 1.97 and 2.13 Å", "O9 and O13": "1 Te at 1.89 to 1.94 Å and 2 Fe at 2.03 to 2.05 Å", "O10 and O15": "1 Mn at 1.84 to 1.86 Å and 2 Fe at 1.94 to 1.99 Å", "O16": "2 Mn at 1.90 and 2.27 Å and 1 Te at 1.95 Å"}, "shortest_distances_of_other_pairs_Å": {"Mn–Fe": 2.91, "Fe–Fe": 2.93, "Mn–Mn": 2.94}, "lowest_mixture_of_other_formulas": [{"formula": "Fe2TeO6", "space_group": "P4_2/mnm", "share_of_atoms": 0.562, "formation_energy_eV_per_atom": -1.507, "structure_is_from": "the Materials Project"}, {"formula": "MnO2", "space_group": "P4_2/mnm", "share_of_atoms": 0.25, "formation_energy_eV_per_atom": -1.836, "structure_is_from": "the Materials Project"}, {"formula": "Mn2TeO6", "space_group": "P312", "share_of_atoms": 0.188, "formation_energy_eV_per_atom": -1.665, "structure_is_from": "our own calculations"}], "energy_above_that_mixture_meV_per_atom": 106}, "structure": {"cell": {"a": 5.883, "b": 5.925, "c": 9.127, "alpha": 91.4, "beta": 90.98, "gamma": 119.55}, "sites": [["Mn", "1a", 0, 0, 0], ["Mn", "1a", 0.009, 0.5078, 0.0051], ["Mn", "1a", 0.181, 0.3374, 0.5047], ["Fe", "1a", 0.4994, 0.0099, 0.0052], ["Fe", "1a", 0.6752, 0.8297, 0.5043], ["Fe", "1a", 0.6768, 0.336, 0.5007], ["Te", "1a", 0.1676, 0.8228, 0.2813], ["Te", "1a", 0.5, 0.5044, 0.7813], ["O", "1a", 0.012, 0.9859, 0.3937], ["O", "1a", 0.0197, 0.5118, 0.3947], ["O", "1a", 0.146, 0.8166, 0.9055], ["O", "1a", 0.1871, 0.3581, 0.8909], ["O", "1a", 0.2996, 0.1078, 0.1458], ["O", "1a", 0.3061, 0.674, 0.135], ["O", "1a", 0.342, 0.6325, 0.6351], ["O", "1a", 0.3437, 0.2099, 0.6372], ["O", "1a", 0.488, 0.9835, 0.3912], ["O", "1a", 0.4839, 0.4839, 0.4012], ["O", "1a", 0.6555, 0.8249, 0.8915], ["O", "1a", 0.6583, 0.3444, 0.8946], ["O", "1a", 0.7862, 0.6409, 0.648], ["O", "1a", 0.8536, 0.1834, 0.0921], ["O", "1a", 0.8596, 0.1781, 0.5935], ["O", "1a", 0.8709, 0.6516, 0.1423]], "relaxed_in": "r²SCAN+U (U = 1.7 eV on Mn and 2.5 eV on Fe)", "before_relaxation": {"source": "a calculated one from the Alexandria database", "space_group": "P1", "cell": {"a": 5.976, "b": 6.007, "c": 9.25, "alpha": 91.22, "beta": 90.75, "gamma": 119.6}, "sites": [["Mn", "1a", 0, 0, 0], ["Mn", "1a", 0.0078, 0.5078, 0.0055], ["Mn", "1a", 0.1792, 0.3371, 0.5048], ["Fe", "1a", 0.497, 0.0069, 0.0047], ["Fe", "1a", 0.6723, 0.8283, 0.504], ["Fe", "1a", 0.6738, 0.3355, 0.501], ["Te", "1a", 0.1681, 0.8253, 0.2818], ["Te", "1a", 0.4998, 0.5043, 0.7816], ["O", "1a", 0.0101, 0.9859, 0.3952], ["O", "1a", 0.017, 0.5114, 0.3955], ["O", "1a", 0.1501, 0.8209, 0.9046], ["O", "1a", 0.1839, 0.3551, 0.8903], ["O", "1a", 0.302, 0.11, 0.1468], ["O", "1a", 0.3054, 0.674, 0.1354], ["O", "1a", 0.3426, 0.6336, 0.6352], ["O", "1a", 0.3437, 0.2096, 0.6375], ["O", "1a", 0.4874, 0.984, 0.392], ["O", "1a", 0.4896, 0.4876, 0.401], ["O", "1a", 0.6527, 0.8232, 0.892], ["O", "1a", 0.6562, 0.3432, 0.8961], ["O", "1a", 0.7857, 0.6407, 0.6482], ["O", "1a", 0.8484, 0.1795, 0.0915], ["O", "1a", 0.8514, 0.1743, 0.5929], ["O", "1a", 0.8712, 0.6547, 0.1428]]}}, "notes_on_the_results": {"notes": ["Through their 6 O, Mn1 and Mn2 each share edges with 2 Mn, 2 Fe and 1 Te, and corners with 2 Te. Through its 6 O, Mn3 shares edges with 4 Fe and 1 Te, and corners with 2 Te. Through its 6 O, Fe1 shares edges with 4 Mn and 1 Te, and corners with 2 Te. Through their 6 O, Fe2 and Fe3 each share edges with 2 Mn, 2 Fe and 1 Te, and corners with 2 Te. Through its 6 O, Te1 shares edges with 2 Mn and 1 Fe, and corners with 2 Mn and 4 Fe. Through its 6 O, Te2 shares edges with 1 Mn and 2 Fe, and corners with 4 Mn and 2 Fe.", "No other structure of this formula was found to lie lower.", "The magnetic order is undecided, since the lowest states are too close to rank with confidence.", "The gap depends on the order: in r²SCAN+U and on the same k-points, another state, with opposed spins and no net moment, has a gap that is 0.09 eV narrower.", "Occupations of the d shells' natural orbitals, out of 1 for each spin, with U = 2.5 eV on Fe and 1.7 eV on Mn: Mn1, majority 1.00, 0.99 × 2, 0.98, 0.47 and minority 0.25, 0.14, 0.09, 0.07, 0.05; Mn2, majority 0.99 × 3, 0.51, 0.50 and minority 0.32, 0.29, 0.14, 0.11, 0.10; Mn3, majority 0.99 × 3, 0.50, 0.48 and minority 0.33, 0.29, 0.16, 0.14, 0.10; Fe1, majority 1.00 × 3, 0.99 × 2 and minority 0.28, 0.24, 0.12, 0.08, 0.07. Other sites are left out.", "The electrons with a U may settle in several states, and this is the lowest that a search found in this cell.", "The band gap is indirect, from the zone-boundary point k = (0.5, −0.5, 0) to the zone-boundary point k = (0.5, −0.5, 0.5). Both edges of the gap belong to the majority spin. The least direct gap within one spin lies at the zone-boundary point k = (0.5, −0.5, 0). Here k is in the reciprocal axes of the conventional cell."]}, "run_times": {"relaxation_and_ground_state": ["The learned potential PET-OMat, first guess at the structure, which DFT may not use (24 atoms): 10 s on 4 vCPUs (Intel Xeon).", "r²SCAN+U single point, 59 runs (spin-polarised): from 10 s (24 atoms, 24 k-points, light settings) to 77 s (24 atoms, 168 k-points) on 16 vCPUs (AMD EPYC), summing to 30 min.", "r²SCAN+U search for the lowest filling of the orbitals, 3 runs (24 atoms, 12 k-points, spin-polarised, light settings): 41 s to 4.6 min each on 4 vCPUs (AMD EPYC), summing to 7.4 min.", "r²SCAN+U relaxation, 5 runs (spin-polarised): from 63 s (24 atoms, 48 k-points, 7 steps) to 2.3 min (48 atoms, 40 k-points, 6 steps) on 16 vCPUs (AMD EPYC), summing to 9.0 min.", "r²SCAN+U single point with band energies, 4 runs (24 atoms, spin-polarised): from 28 s (32 k-points, bands at 18 k-points) to 2.0 min (168 k-points, bands at 146 k-points) on 16 vCPUs (AMD EPYC), summing to 4.8 min.", "r²SCAN+U+SOC single point with band energies (24 atoms, 32 k-points, bands at 18 k-points): 55 s on 16 vCPUs (AMD EPYC).", "Together these used 12 vCPU-hours."]}}